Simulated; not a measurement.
{"series": "Al(CH3)2Cl* → Al(CH3)2* + Cl* on NiAl(110)", "what_changes": "the layer that covers the face", "about": "These values are gathered from the members' own records, and the series may have further members that aren't given here. A pair of members is compared in the methods that have both. The methods disagree on it if two put it in opposite orders, each by more than any stated margin, and it's otherwise too close to tell if one is within that margin. Signs are counted likewise. A percentage is null where the mean size is within the margin. Agreement between methods doesn't show that they're right.", "quantities": [{"quantity": "the top above the free molecule, in eV", "methods_and_checks": ["Plane-wave PAW DFT. rev-vdW-DF2 made the structures and vibrations, from starts that learned potentials proposed, and r²SCAN+rVV10, optB88-vdW and RPBE are single points on those structures. optB88-vdW is close kin to rev-vdW-DF2, so their agreement shows little. RPBE has no dispersion, so it binds large fragments too weakly, to the slab and to each other. A star marks what is adsorbed. Energies are electronic, with no zero-point energy unless they say so. PET-MAD ran with D3 dispersion. A covered cell keeps its whole layer, and no barrier to getting through that is counted. Against 15 barriers of small molecules on Ru, Rh, Ir and NiAl, derived from measurements (three are those of functionals that match molecular beams, one of them RPBE), the mean absolute error was 0.41 eV (46% of the mean size) in rev-vdW-DF2, 0.50 (55%) in r²SCAN+rVV10, 0.35 (39%) in optB88-vdW and 0.16 (18%) in RPBE. On average rev-vdW-DF2 put the 7 from the gas 0.56 eV (77%) too low, the 5 splittings on the surface 0.29 eV (31%) too low and the 3 recombinations 0.28 eV (22%) too high. In rev-vdW-DF2, 29 differences between them of over 0.2 eV (0.87 on average) were 58% off, and 86% had the right sign. So rev-vdW-DF2 missed our pass mark (0.2 eV and 25%, with differences under 50% off and 85% right in sign). RPBE met it. Trends between faces are barely tested. No measured case had a halogen, a precursor or a large ligand, or was on Mo or a silicide. That check is of clean faces. Among spectators only two values were checked, water's binding among O on Ru and CO's barrier to burning among O on Rh (with 0.44 of a layer, against the measured 0.5), and the mean absolute error was 0.18 eV (20% of the mean size) in rev-vdW-DF2, 0.33 (37%) in r²SCAN+rVV10, 0.18 (21%) in optB88-vdW and 0.27 (30%) in RPBE. These are too few for a pass."], "members": [{"member": "none", "rev-vdW-DF2": -0.95, "r²SCAN+rVV10": -1.15, "optB88-vdW": -0.95, "RPBE": 0.05}, {"member": "iPr-amd*, 2 in the cell, or 1.2 a nm² (iPr-amd is N,N'-diisopropylacetamidinate, C8H17N2)", "rev-vdW-DF2": -0.53, "r²SCAN+rVV10": -0.83, "optB88-vdW": -0.5, "RPBE": 1.48}, {"member": "iPr-dad*, 2 in the cell, or 1.2 a nm² (iPr-dad is 1,4-diisopropyl-1,4-diazabutadiene, C8H16N2)", "note": "Its own record lists doubts.", "rev-vdW-DF2": -1.21, "r²SCAN+rVV10": -1.39, "optB88-vdW": -1.31, "RPBE": 0.32}, {"member": "acac*, 4 in the cell, or 2.4 a nm² (acac is acetylacetonate, C5H7O2)", "note": "Its own record lists doubts.", "rev-vdW-DF2": -1.08, "r²SCAN+rVV10": -1.23, "optB88-vdW": -1.23, "RPBE": 0.62}, {"member": "dmap*, 4 in the cell, or 2.4 a nm² (dmap is 1-dimethylamino-2-propoxide, C5H12NO)", "note": "Its own record lists doubts. ", "rev-vdW-DF2": -0.39, "r²SCAN+rVV10": -0.54, "optB88-vdW": -0.51, "RPBE": 0.32}, {"member": "(EtCp)*, 5 in the cell, or 3.0 a nm² (EtCp is ethylcyclopentadienyl, C7H9)", "note": "Its own record lists doubts.", "rev-vdW-DF2": 0.18, "r²SCAN+rVV10": 0.03, "optB88-vdW": 0.17, "RPBE": 1.49}, {"member": "Me-amd*, 5 in the cell, or 3.0 a nm² (Me-amd is N,N'-dimethylacetamidinate, C4H9N2)", "r²SCAN+rVV10": 0.2, "optB88-vdW": 0.51, "RPBE": 3.34}, {"member": "CH2CHCH2*, 3 in the cell, or 3.2 a nm²", "note": "Its own record lists doubts.", "rev-vdW-DF2": -0.57, "r²SCAN+rVV10": -0.85, "optB88-vdW": -0.62, "RPBE": 1.2}, {"member": "PF3*, 3 in the cell, or 3.2 a nm²", "note": "In DFT a rough band between a minimum of the reactants and one of the products showed no saddle above both, so the top is the highest minimum on it. Its own record lists doubts.", "rev-vdW-DF2": -0.69, "r²SCAN+rVV10": -0.97, "optB88-vdW": -0.76, "RPBE": 0.96}, {"member": "(Cp)*, 6 in the cell, or 3.7 a nm² (Cp is cyclopentadienyl, C5H5)", "note": "On the lowest proposed path DFT couldn't converge this step's saddle, so the barrier is only an estimate, which may be too high or too low. Its own record lists doubts.", "r²SCAN+rVV10": 0.64, "optB88-vdW": 0.08, "RPBE": 0.77}, {"member": "CH3*, 7 in the cell, or 7.5 a nm²", "note": "Its own record lists doubts. ", "rev-vdW-DF2": 0.24, "r²SCAN+rVV10": 0.19, "optB88-vdW": 0.18, "RPBE": 1.92}, {"member": "Cl*, 7 in the cell, or 7.5 a nm²", "note": "In DFT a rough band between a minimum of the reactants and one of the products showed no saddle above both, so the top is the highest minimum on it. Its own record lists doubts.", "rev-vdW-DF2": 0.62, "r²SCAN+rVV10": 0.55, "optB88-vdW": 0.61, "RPBE": 2.36}, {"member": "CO*, 8 in the cell, or 8.5 a nm²", "note": "Its own record lists doubts.", "rev-vdW-DF2": -0.22, "r²SCAN+rVV10": -0.23, "RPBE": 1.22}, {"member": "Al*, 12 in the cell, or 12.8 a nm²", "note": "Its own record lists doubts.", "r²SCAN+rVV10": -0.89, "optB88-vdW": -0.9, "RPBE": -0.19}, {"member": "Ni*, 21 in the cell, or 22.4 a nm²", "note": "Its own record lists doubts. ", "rev-vdW-DF2": -1.95, "r²SCAN+rVV10": -2.35, "optB88-vdW": -1.98, "RPBE": -1.17}]}]}